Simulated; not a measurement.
{"what": "Modifying a surface, as before an etch: added Cl, on bare Ir(111)", "coverage": "3 Cl atoms in the cell, which is 3.9 per nm², or 1/4 for each (1×1) cell of the unreconstructed face", "series": "The coverage changes, through 1, 3, 4, 6, 9 and 12 in the cell.", "method": "Plane-wave PAW DFT in our DFT code, with a smooth cutoff centred on 570 eV, a shifted 4×4 mesh, a dipole correction, and Gaussian smearing of 0.2 eV, extrapolated to zero. Slabs and gases were relaxed in r²SCAN+rVV10. RPBE and rev-vdW-DF2 are single points on the r²SCAN+rVV10 structures and lattice, and of those only rev-vdW-DF2 has dispersion. The cell keeps the untreated lattice, so a modified layer can be strained. Energies have no zero-point, thermal or spin–orbit terms, and none is a barrier. Each slab's energy had a search for lower electronic states, spin-polarised ones included. Each gas is the lowest of a few shapes, in each functional's own lowest spin, which needn't be the measured ground state.", "starting_surface": "Ir₆₀, over 76.4 Å². The slab was cut from the bulk crystal, with 5 atomic layers. The lowest 2 are held at the bulk's places.", "search": "Basin hopping with short anneals, on the learned potentials PET-MAD-XS and PET-MAD-S (1.6), which have no spin, tried 7,797 structures, with the added atoms on the surface, in its bonds and beneath it. The lowest structures with other added elements were also tried here, first on a learned potential. The surface's own atoms could move, but none was added or lost. A structure didn't count if a molecule had come off, if two like added atoms had bonded, if one lay among the held atoms, or if it stood over 6 Å above the starting top. DFT calculated 16 of them and relaxed 9, with PET-MAD-S choosing the optimiser's steps. DFT ranked them without spin, apart from the few that had a search for lower states. The lowest in this cell needn't be the real surface's form, nor one that it can reach.", "known_errors": "This kind's check against measurements passed for structures, and missed for energies and levels. In r²SCAN+rVV10, 25 bond lengths of adatoms on metals, Si and Ge were off by a mean 1.3% (0.03 Å), and the commonest site was right in all 30 layers, though for I on Ni(100) the lowest structure was a rebuilt one, and not the measured overlayer. It overbound H, O, Cl and I on metals by a mean 12% of the bond to the free atom (0.41 eV in 14 cases, against a mark of 8%), and by 28% in the four with a halogen. On those 14, rev-vdW-DF2 erred by 12% and RPBE by 5%. They take the lowest calculated coverage, which can be below the measured one. In r²SCAN+rVV10, eight changes of a work function, ionisation energy or electron affinity were off by a mean 38% (0.51 eV, against a mark of 25%), and 11 of 12 measured signs were right. The largest error was 87% (2.6 eV), for O on diamond, where the search found a rebuilt layer that the real surface needn't have. Against nine measured enthalpies of reactions among main-group gases, the bare electronic energies were off by a mean 2% (0.16 eV) in r²SCAN+rVV10, 8% in RPBE, 5% in rev-vdW-DF2 and 2% in HSE06. Against four of tungsten's fluorides, which also lack spin–orbit coupling, r²SCAN+rVV10 overbound by a mean 7% (0.9 eV). Removal energies haven't been checked against measurements, and aren't etch rates. They can jump by several eV between coverages, with how well the hole heals. Of about 1,600 whose remaining atoms another calculation also reached, a fifth were over 10% lower with the rest in its lowest known form. RPBE's removal energies can be far below the others'. In one test each on Si, TiN and HfO₂, relaxing the slabs in RPBE at its own volume raised them by 1, 5 and 19% (up to 0.65 eV), which closed under a fifth of that difference. A second search, twice as hard and from another seed, ended over 0.05 eV a cell above or below the first in 3 of 78 plain overlayers, and in 33 of 76 rebuilt layers. Those 33 differed by a median 3% of the mean reaction energy (0.04 eV), and four by over 10%. On the same structures and one k-point, VASP differed from our DFT code by a mean 0.7% in both 173 reaction energies (0.01 eV) and 100 removal energies (0.03 eV).", "lowest_structure_in_r²SCAN+rVV10": "The added atoms lie on the surface, and break none of its back bonds.", "reaction_energies_eV (negative is downhill)": [{"reaction": "1/2 Cl₂(g) → Cl(surface)", "mean_from_the_starting_surface": {"r²SCAN+rVV10": -1.99, "RPBE": -1.17, "rev-vdW-DF2": -1.71}, "methods_on_its_sign": "they agree", "mean_from_1_to_3_in_the_cell": {"r²SCAN+rVV10": -1.96, "RPBE": -1.14, "rev-vdW-DF2": -1.67}}, {"reaction": "Cl(g) → Cl(surface)", "mean_from_the_starting_surface": {"r²SCAN+rVV10": -3.3, "RPBE": -2.47, "rev-vdW-DF2": -3.12}, "methods_on_its_sign": "they agree"}, {"reaction": "HCl(g) → Cl(surface) + 1/2 H₂(g)", "mean_from_the_starting_surface": {"r²SCAN+rVV10": -1.03, "RPBE": -0.27, "rev-vdW-DF2": -0.85}, "methods_on_its_sign": "they agree"}], "taking_off_an_atom": {"about": "The energy to take one atom of the surface into the gas, alone or with ligands from within 5 Å. PET-MAD-S ranked up to 12 unlike atoms that have enough within that reach, mostly with only their own and the nearest others, and DFT relaxed what the easiest of those left behind. That had no further search, so each value is an upper bound on its reaction's energy in this cell. A lone atom was taken from a modified site. Bonds and moves are net changes, since a like atom can drop into the hole. Only these products were tried.", "from_this_surface": [{"leaves_as": "Ir(g)", "its_unpaired_electrons_in_r²SCAN+rVV10": 3, "energy_eV": {"r²SCAN+rVV10": 8.32, "RPBE": 6.84, "rev-vdW-DF2": 8.29}, "methods_on_the_sign": "they agree", "bonds_cut": {"Ir–Ir": 9, "Ir–Cl": 1}, "net_bonds_gained_by_the_rest": {"Ir–Cl": -1}, "atoms_tried": 2, "largest_move_of_the_rest_Å": 1.34}, {"leaves_as": "IrCl₃(g)", "its_unpaired_electrons_in_r²SCAN+rVV10": 2, "energy_eV": {"r²SCAN+rVV10": 8.23, "RPBE": 5.16, "rev-vdW-DF2": 7.5}, "methods_on_the_sign": "they agree", "bonds_cut": {"Ir–Ir": 9, "Ir–Cl": 9}, "its_ligands": "It had none of its 3 ligands, and took 3 from other atoms.", "atoms_tried": 3, "largest_move_of_the_rest_Å": 0.09}], "from_the_starting_surface": [{"leaves_as": "Ir(g)", "its_unpaired_electrons_in_r²SCAN+rVV10": 3, "energy_eV": {"r²SCAN+rVV10": 9.39, "RPBE": 8.04, "rev-vdW-DF2": 9.35}, "methods_on_the_sign": "they agree", "bonds_cut": {"Ir–Ir": 9}, "atoms_tried": 1, "largest_move_of_the_rest_Å": 0.05}]}, "the_modified_layer": {"about": "All in r²SCAN+rVV10, as means over each group. For the surface's own atoms, two numbers are the values before and after the modification. Bonds are judged by distance. A back bond joins two of the starting surface's atoms, other than H and terminal groups, and counts as broken once it's 25% longer or another atom has gone into it. ICOHP (more negative for a stronger covalent bond, and not a bond energy) and the bond order ICOBI come from our DFT code's own, still provisional projection, and compare only between bonds of the same elements. Bader's charges are left out where their basins are in doubt. Löwdin's depend on the projection, and show only trends.", "added_atoms": [{"atoms": "3 Cl, bonded to 3 Ir, in an fcc hollow", "height_over_those_Å": 1.93, "Bader_charge_e": -0.38, "Löwdin_charge_e": -0.21, "Cl–Ir": {"length_Å": 2.506, "ICOHP_eV": -1.68, "ICOBI": 0.24}}], "lowest_and_highest_added_atom_over_the_starting_top_Å": [1.93, 1.93], "mean_distance_to_the_nearest_like_added_atom_Å": {"Cl": 4.69}, "the_surface's_atoms": [{"atoms": "9 Ir, bonded to 1 Cl of the added atoms", "rise_Å": 0.0, "Bader_charge_e": [-0.07, 0.06], "change_of_Löwdin_charge_e": 0.07, "back_bonds_an_atom": {"before": 9.0, "kept": 9.0}, "kept_back_bonds": {"to": "Ir", "length_Å": [2.699, 2.705], "ICOHP_eV": [-1.53, -1.46], "ICOBI": [0.277, 0.257]}}], "broken_back_bonds_in_the_cell": 0}, "levels_eV": {"work_function_before_and_after": {"r²SCAN+rVV10": [5.65, 5.03], "RPBE": [5.36, 4.77], "rev-vdW-DF2": [5.77, 5.1]}, "its_change": {"r²SCAN+rVV10": -0.62, "RPBE": -0.59, "rev-vdW-DF2": -0.66}}, "other_structures": {"others_that_r²SCAN+rVV10_relaxed_to_within_0.01_to_0.2_eV_a_cell": 5, "some_with_other_sites_or_bonds (which needn't be the next lowest)": [{"r²SCAN+rVV10_energy_above_this_one_eV_a_cell": 0.11, "added_atoms": "2 Cl bonded to 2 Ir; 1 Cl bonded to 3 Ir, in an fcc hollow. Broken bonds of the surface's own: 0."}, {"r²SCAN+rVV10_energy_above_this_one_eV_a_cell": 1.49, "added_atoms": "3 Cl bonded to 3 Ir. Broken bonds of the surface's own: 24. New ones: 24."}]}, "structure": {"about": "Relaxed in r²SCAN+rVV10, in Cartesian Å, and without its 36 deepest atoms.", "cell": [[9.391, 0.0, 0.0], [-4.695, 8.133, 0.0], [0.0, 0.0, 28.0]], "added": ["Cl 2.37 6.75 12.73", "Cl -0.03 2.71 12.73", "Cl -2.33 6.80 12.73"], "others": ["Ir 6.23 5.37 10.81", "Ir 1.63 2.71 10.81", "Ir 6.23 0.05 10.81", "Ir 8.59 1.35 10.80", "Ir 1.57 5.40 10.80", "Ir 3.93 6.76 10.79", "Ir -0.80 4.08 10.79", "Ir -0.77 6.79 10.79", "Ir 1.57 0.02 10.79", "Ir 3.93 1.38 10.78", "Ir 3.93 4.04 10.78", "Ir 6.23 2.71 10.78", "Ir 5.46 6.78 8.64", "Ir 0.79 4.08 8.64", "Ir 0.76 6.78 8.64", "Ir 7.83 0.02 8.64", "Ir 0.79 1.34 8.64", "Ir -1.56 5.41 8.64", "Ir 3.11 2.71 8.64", "Ir 5.49 1.34 8.64", "Ir 5.49 4.08 8.64", "Ir -1.57 8.13 8.60", "Ir -1.56 2.71 8.60", "Ir 3.13 5.43 8.60"]}, "run_times": ["r²SCAN+rVV10 relaxation of the starting surface in our DFT code, with other functionals' single points (60 atoms): 1,848 s on 16 vCPUs (AMD EPYC).", "r²SCAN+rVV10 relaxations of a gas in our DFT code, with other functionals' single points, 6 runs (1 to 4 atoms): 29 to 1,670 s each on 8 vCPUs (AMD EPYC).", "relaxations with the treatment undone, on the learned potential PET-MAD-S (1.6): 19 s on 32 vCPUs (Intel Xeon).", "r²SCAN+rVV10 relaxations of the surfaces that products leave behind, in our DFT code, with other functionals' single points, 2 runs (59 to 62 atoms): 1,747 to 2,633 s each on 32 vCPUs (Intel Xeon).", "basin hopping on the learned potentials PET-MAD-XS and PET-MAD-S (1.6), 2 runs (63 atoms): 526 to 725 s each on 16 vCPUs (AMD EPYC).", "r²SCAN+rVV10 relaxations of a coverage's candidates in our DFT code, with other functionals' single points (63 atoms): 3,489 s on 32 vCPUs (AMD EPYC).", "relaxations with a learned potential, and not DFT (63 atoms): 3 s on one shared H100."]}